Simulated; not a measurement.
{"property": "capture of carriers at a defect's level", "host": "β-Si₃N₄", "formula": "Si3N4", "space_group": "P6_3/m", "defect": "Al on a site of Si next to Ti on a site of Si", "symbol": "Al_Si–Ti_Si", "level": "(0/-1)", "series": ["Capture at the levels of Al_Si–Ti_Si in β-Si₃N₄", "Capture at the (0/-1) level of Al_Si in β-Si₃N₄, alone and with a neighbouring defect", "Capture at the (0/-1) level of Ti_Si in β-Si₃N₄, alone and with a neighbouring defect"], "method": "Every value is calculated by DFT, and not measured, in our plane-wave PAW DFT code. Each is under its method's name: the screened hybrid HSE06; DD-r²SCAN, which is r²SCAN with a share of 1/ε∞ = 0.248 of unscreened exact exchange; the middle-range hybrid HISS; or plain r²SCAN, whose gap is too narrow. The cell has 168 sites, on r²SCAN's lattice, with one mean-value k-point and smooth cutoffs centred on 480 eV (HSE06 and HISS) and 510 eV (DD-r²SCAN and r²SCAN). Each charge's start came from a search of many sites, shapes and spins in r²SCAN and HSE06, on an earlier build. HSE06 relaxed those starts. To find two states that a downhill path joins, one charge's structure is then given the other charge and relaxed. Each method relaxed both states at those spins, and followed each along the line through the minima, with closed shells kept unpolarised. Lower electronic states were searched for at both minima's structures, and not at the other points. The points take a looser SCF tolerance than the default, which moved a test's energy by under 0.2 meV. Where the carrier leaves its orbital on the defect, the difference of the two curves is extended as a straight line. Levels have Kumagai and Oba's correction (Phys. Rev. B 89, 195205), and count from that method's own band edges. The ions beyond the cell are added, as a second vibration that a point charge displaces, to the relaxation energies, Huang–Rhys factors, light, barriers and cross-sections. Cross-sections follow Alkauskas, Yan and Van de Walle (Phys. Rev. B 90, 075202), on each method's anharmonic curves. All take HSE06's electron–phonon coupling with the bands within 26 meV of the edge, uncorrected for the cell's charge, and a point charge's Sommerfeld factor at HSE06's harmonic mean mass. That analysis is by our own code. There is no spin–orbit coupling, dispersion term, vibrational entropy or narrowing of the gap by vibrations.", "lab_check": {"result": "This kind missed most of the marks that were set before it was compared with measurements. Only its levels passed. The figures are HSE06's, mostly for Si, Ge and GaN, and no gate oxide or silicon nitride was checked.", "levels": "Passed in HSE06 and DD-r²SCAN, and missed in the other two. 55 of 57 were found, and missed by 0.13 eV on average (10% of the gap), and by up to 0.67. DD-r²SCAN's missed by 0.13, HISS's by 0.18 and r²SCAN's by 0.28. Differences within a host missed by 0.14 eV, which is 90% of their mean size, though those over 0.2 eV had the right sign in 93% of pairs. The only three in oxides (Ga₂O₃ and ZnO) were all about 0.4 eV too shallow (34 to 71% of their depth). HSE06's gaps of GaN and AlN are 8% too narrow, and the other hybrids' 5 to 16% too wide. Oxides' gaps may be further off.", "relaxation_energies": "Missed. 20 were too large by 0.17 eV on average (53% of the measured mean), as an offset and not a factor, and the other hybrids' were larger still. In GaN about 0.07 eV of that comes from how the measured ones are defined. Changes within a host were good to 28%, and those over 0.1 eV had the right sign in 96% of pairs. Ten phonon energies were 37% too low, largely as they leave out the ions beyond the cell.", "light": "Missed. All 16 energies were too low, by 0.45 eV on average (17%; DD-r²SCAN's missed by 12% and HISS's by 11%) and by up to 1.3 in ZnO, though changes over 0.2 eV within a host all had the right sign. Ten widths in GaN were within 11% on average, but their order was unreliable.", "cross_sections": "Missed badly. 30 of 44 got a value. The 16 that release under three times their relaxation energy were off by a median factor of 10, and by up to 10⁵. The other 14 were off by a median factor of about 6,000, and by up to 10¹⁰ or more, nearly all too low, as were all 7 at attractive centres.", "barriers": "Missed. The cross-sections' own had a value for only 11, which missed by 0.02 eV on average, or as much as their size. Of the 16 classical barriers on the curves, 8 were under 0.1 eV, and the rest were 0.12 to 2.3 eV. So a high barrier or a small cross-section here doesn't show that the real capture is slow."}, "known_error": "A random sample, of 69 levels of 25 defects, was repeated in HSE06 in a cell about twice as large, at one k-point. In gaps over 2 eV the levels moved by 0.3% of the gap on average, the relaxation energies by 1.5% of their mean and the barriers by 5% of theirs. In narrower gaps those were 1.3%, 7% and 27%, the last mostly in a few cases. Cross-sections typically moved under twofold, but at worst by over 10⁵ (in Ge). By the later, fuller set of those repeats, about one in nine distances between the minima, and one in seven Huang–Rhys factors, moved by 10% or more. Searching 26 crossings in all coordinates changed their barriers by about 20% of their mean, and lowered 5 by over 0.1 eV. In a small cell, VASP's HSE06 repeated 172 sums of the two relaxation energies to 0.3% of their mean in the wider gaps, and to 0.5% in the narrower. In one more it ended in another electronic state, and was 55% higher. A barrier that rests on an extended curve is rough. Searching 61 defects again, with three times the random moves, found a lower state at 7 of their 183 stable charges (4%).", "definitions": "Q is the mass-weighted distance along the straight line from the higher charge's minimum (x = 0) to the lower's (x = 1). A charge's relaxation energy is its energy at the other's structure above its own minimum. Its phonon energy is from the cell's curvature along Q about that minimum, and its Huang–Rhys factor counts the phonons in its relaxation. A barrier on the curves is the least classical energy at which the two states meet, with the carrier at its band's edge. Tunnelling or a crossing off the line can make a real activation energy far lower, and a repulsive centre's field adds to it. Marcus's is (released − λ)²/4λ, for the mean relaxation energy λ, where the two are within twofold. A capture is inverted if it releases more than the final charge's relaxation energy. Light's energies are vertical ones, between the level and that band's edge. They're given where they lie in the gap and both charges keep the carrier on the defect, and don't show that it glows. A width is at half height, for a Gaussian. It takes one vibration along the line for all those in the cell, and so is narrower than they would give wherever soft and stiff ones both take part. A cross-section is for direct capture by many phonons alone, into one final structure, and is the coefficient over √(3kT/m), with the density-of-states mass. It leaves out capture through excited or hydrogen-like states, other vibrations, Auger capture and light, so a real one can be far larger. The carrier is taken to be in its band, though many oxides trap holes by themselves. A host's atom between the sites, with an empty site beside it, has sometimes just swung aside by about 1 Å, with its bonds whole. A small v is a vacancy.", "notes_with_values_in_HSE06_unless_they_name_another_method": ["Some of these results are doubtful; see the notes after them."], "band_gap_eV": {"HSE06": 5.77, "DD-r²SCAN": 6.95, "HISS": 6.62, "r²SCAN": 4.99}, "level_above_valence_band_eV": {"HSE06": 0.54, "DD-r²SCAN": 1.1, "HISS": 0.97, "r²SCAN": 0.14}, "distance_between_the_minima_u½Å": {"HSE06": 1.1, "DD-r²SCAN": 1.16, "HISS": 1.18, "r²SCAN": 0.45}, "longest_move_of_an_atom_Å": {"HSE06": 0.11, "DD-r²SCAN": 0.1, "HISS": 0.11, "r²SCAN": 0.04}, "part_of_each_relaxation_energy_from_ions_beyond_the_cell_eV": 0.21, "states": [{"charge": 0, "net_spin_μB": 1, "structure_in_HSE06": "One Al lies on a 4-fold site of Si, with 4 N at 1.81 to 1.90 Å. One Ti lies on a 4-fold site of Si, with 4 N at 1.83 to 1.89 Å. Those two atoms are 3.10 Å apart.", "relaxation_is_a_rough_one_from_an_extended_curve_in": "HSE06, DD-r²SCAN and r²SCAN", "relaxation_energy_eV": {"HSE06": 0.7, "DD-r²SCAN": 0.83, "HISS": 0.89, "r²SCAN": 0.24}, "phonon_energy_meV": {"HSE06": 58, "DD-r²SCAN": 63, "HISS": 65, "r²SCAN": 33}, "Huang_Rhys_factor": {"HSE06": 10.0, "DD-r²SCAN": 12.0, "HISS": 12.0, "r²SCAN": 2.7}}, {"charge": -1, "net_spin_μB": 0, "structure_in_HSE06": "One Al lies on a 4-fold site of Si, with 4 N at 1.83 to 1.84 Å. One Ti lies on a 4-fold site of Si, with 4 N at 1.82 to 1.89 Å. Those two atoms are 3.12 Å apart.", "relaxation_energy_eV": {"HSE06": 0.87, "DD-r²SCAN": 1.0, "HISS": 1.06, "r²SCAN": 0.33}, "phonon_energy_meV": {"HSE06": 70, "DD-r²SCAN": 73, "HISS": 75, "r²SCAN": 71}, "Huang_Rhys_factor": {"HSE06": 11.0, "DD-r²SCAN": 12.0, "HISS": 13.0, "r²SCAN": 3.3}}], "electron_capture": {"reaction": "Al_Si–Ti_Si(0) + e⁻ → Al_Si–Ti_Si(-1)", "centre": "neutral", "energy_released_eV": {"HSE06": 5.23, "DD-r²SCAN": 5.85, "HISS": 5.66, "r²SCAN": 4.85}, "barrier_rests_on_an_extended_curve_in": "r²SCAN", "barrier_on_the_curves_eV": {"HSE06": "over 2.5", "DD-r²SCAN": "over 2.5", "HISS": "over 2.5", "r²SCAN": "over 2.5"}, "Marcus's_barrier_eV": {"HSE06": "over 2.5", "DD-r²SCAN": "over 2.5", "HISS": "over 2.5", "r²SCAN": "over 2.5"}, "emitted_light_eV": {"HSE06": 4.36, "DD-r²SCAN": 4.85, "HISS": 4.6, "r²SCAN": 4.52}, "its_width_at_0_K_eV": {"HSE06": 0.65, "DD-r²SCAN": 0.69, "HISS": 0.7, "r²SCAN": 0.5}, "absorbed_light_that_frees_the_carrier_eV": {"HISS": 6.55}, "doubts_on_the_cross_section": "In HSE06 the capture releases over three times its relaxation energy, where one vibration gives far too little, and other routes usually take over.", "direct_multiphonon_cross_section_at_300_K_cm²": {"HSE06": "under 1e-24", "DD-r²SCAN": "under 1e-24", "HISS": "under 1e-24", "r²SCAN": "under 1e-24"}, "in_HSE06": {"coupling_eV_per_u½Å": 0.0057, "coupling_taken_at": "Al_Si–Ti_Si(0)", "Sommerfeld_factor_at_300_K": 1.0}}, "hole_capture": {"reaction": "Al_Si–Ti_Si(-1) + h⁺ → Al_Si–Ti_Si(0)", "centre": "attractive", "energy_released_eV": {"HSE06": 0.54, "DD-r²SCAN": 1.1, "HISS": 0.97, "r²SCAN": 0.14}, "barrier_rests_on_an_extended_curve_in": "HSE06, DD-r²SCAN, HISS and r²SCAN", "barrier_on_the_curves_eV": {"HSE06": 0.01, "DD-r²SCAN": 0.03, "HISS": 0.0, "r²SCAN": 0.01}, "Marcus's_barrier_eV": {"HSE06": 0.02, "DD-r²SCAN": 0.01, "HISS": 0.0, "r²SCAN": 0.02}, "emitted_light_eV": {"HISS": 0.07}, "absorbed_light_that_frees_the_carrier_eV": {"HSE06": 1.41, "DD-r²SCAN": 2.1, "HISS": 2.03, "r²SCAN": 0.47}, "doubts_on_the_cross_section": "A value over 4.2e-14 cm² passes what s-wave scattering allows at 300 K, so it only shows that the capture is very fast.", "direct_multiphonon_cross_section_at_300_K_cm²": {"HSE06": 2e-13, "DD-r²SCAN": 1.8e-13, "HISS": 2.9e-13, "r²SCAN": 6.1e-14}, "its_range_among_the_hybrids_in_decades": 0.2, "in_HSE06": {"coupling_eV_per_u½Å": 0.067, "coupling_taken_at": "Al_Si–Ti_Si(0)", "Sommerfeld_factor_at_300_K": 21.0, "coefficient_at_300_K_cm³_per_s": 2.3e-06, "cross_section_cm²": {"150 K": 4.2e-13, "450 K": 1.2e-13}, "its_activation_energy_near_300_K_eV": -0.03}}, "agreement_between_methods": {"the_level_lies": {"in the gap's lower half": "HSE06, DD-r²SCAN, HISS and r²SCAN"}, "the_lower_barrier_on_the_curves_is": {"the hole's": "HSE06, DD-r²SCAN, HISS and r²SCAN"}, "the_electron's_capture_is": {"inverted": "HSE06, DD-r²SCAN, HISS and r²SCAN"}, "the_hole's_capture_is": {"not inverted": "HSE06 and r²SCAN", "inverted": "DD-r²SCAN and HISS"}, "range_of_λ_among_the_hybrids_as_percent_of_its_mean": 21}, "atoms_in_HSE06": {"orbital_that_takes_the_carrier": "By Löwdin's projections at x = 0.5 and one k-point, which can make like atoms differ, it has 51% on N7 (mostly p), 12% on N9 (mostly p) and 10% on N10 (mostly p), and 9% on the half of the atoms that is furthest from the defect.", "bonds_and_near_distances_that_change_most_Å_from_0_to_-1": ["Si2–N7 1.772 → 1.683", "Si1–N7 1.769 → 1.681", "N7–Al1 1.905 → 1.825", "Si1–N8 1.719 → 1.746", "Si2–N12 1.717 → 1.742", "Si2–N11 1.719 → 1.744"], "columns": "atom | place at x = 0, in Å from the defect's middle | move to x = 1, in Å | moments at x = 0 and 1, in μB | Bader charges likewise", "nearest_atoms": ["Al1 | 0.10 -1.36 0.74 | 0.07 -0.04 0.00 | 0.02 0.00 | 2.51 2.51", "Ti1 | -0.10 1.36 -0.74 | 0.00 -0.02 0.00 | 0.00 0.00 | 2.15 2.14", "N1 | -1.31 -2.49 0.72 | 0.00 0.01 0.00 | 0.00 0.00 | -2.40 -2.40", "N2 | 0.14 -0.45 -0.83 | 0.00 -0.01 -0.01 | 0.01 0.00 | -2.08 -2.06", "N3 | 0.14 -0.40 2.28 | 0.00 -0.01 0.00 | 0.01 0.00 | -2.41 -2.41", "N4 | 1.67 1.99 -0.73 | 0.00 -0.01 0.00 | 0.00 0.00 | -2.15 -2.15", "N5 | -0.96 1.79 -2.36 | 0.00 0.00 0.00 | 0.00 0.00 | -2.16 -2.17", "N6 | -0.95 1.77 0.89 | 0.00 -0.01 0.00 | 0.00 0.00 | -2.17 -2.17", "N7 | 1.61 -2.51 0.74 | 0.01 0.00 -0.01 | 0.58 0.00 | -1.86 -2.40", "Si1 | 3.21 -1.75 0.72 | -0.07 -0.05 0.00 | 0.03 0.00 | 3.19 3.19", "N8 | 2.96 -0.05 0.72 | 0.00 -0.01 0.00 | 0.00 0.00 | -2.40 -2.40", "Si2 | 1.34 -4.27 0.73 | 0.00 0.09 0.00 | 0.03 0.00 | 3.19 3.19", "N9 | 1.53 -2.46 3.54 | 0.00 0.00 0.11 | 0.11 0.00 | -2.31 -2.39", "N10 | 1.54 -2.46 -2.12 | 0.00 0.00 -0.10 | 0.09 0.00 | -2.33 -2.39", "N11 | 0.52 -4.70 2.17 | 0.00 0.01 0.00 | 0.01 0.00 | -2.39 -2.40", "N12 | 2.92 -4.94 0.72 | -0.01 0.00 0.00 | 0.00 0.00 | -2.40 -2.40"]}, "curves_in_HSE06": {"columns": "x | Q in u½Å | the cell's energy in eV above its own minimum, of Al_Si–Ti_Si(0) | of Al_Si–Ti_Si(-1). Brackets mark a point that the curve leaves out, as one charge's electrons are changing their state there or before it, and a dash one that wasn't obtained.", "points": ["-2.30 | -2.54 | 2.589 | 6.292", "-1.68 | -1.85 | 1.393 | 4.290", "-1.09 | -1.21 | 0.599 | 2.719", "-0.54 | -0.60 | 0.148 | 1.527", "0.00 | 0.00 | 0.000 | 0.662", "0.25 | 0.28 | 0.030 | 0.378", "0.50 | 0.55 | 0.115 | 0.171", "0.75 | 0.83 | (0.238) | 0.043", "1.00 | 1.10 | (0.330) | 0.000", "1.45 | 1.60 | (0.487) | 0.148", "1.90 | 2.10 | (0.948) | 0.612", "2.35 | 2.59 | (1.743) | 1.414", "2.81 | 3.09 | (2.936) | 2.616"]}, "host_crystal": {"primitive_cell_Å": ["0.0000 0.0000 -2.9061", "3.8027 -6.5865 0.0000", "-7.6055 0.0000 0.0000"], "supercell_matrix": [[0, 2, 1], [0, 1, -1], [-4, -1, 0]], "nearest_image_Å": 13.2, "means_over_directions_in_r²SCAN": {"optical_permittivity": 4.02, "static_permittivity": 7.75, "mean_longitudinal_optical_phonon_meV": 130}, "masses_of_one_band_and_valley_in_HSE06": {"electron": {"density_of_states": 0.71, "harmonic_mean": 0.47}, "hole": {"density_of_states": 1.0, "harmonic_mean": 0.96}}}, "notes_on_the_results": {"notes_with_values_in_HSE06_unless_they_name_another_method": ["In r²SCAN part of the carrier's orbital lies far from the defect's middle, so its values may depend on the cell's size."]}, "run_times": ["HSE06 relaxation and search for lower electronic states in our DFT code, 3 runs (168 atoms): 23 to 37 s each on one H100.", "HSE06 in our DFT code: both charges' relaxations, the points of both curves, and the searches for lower electronic states (168 atoms): 145 s on one H100.", "HSE06 relaxation of the perfect supercell, and band edges in the primitive cell, in our DFT code (168 atoms): 27 s on one H200.", "HSE06 electron–phonon couplings with the band edges in our DFT code (168 atoms): 83 s on one H100.", "DD-r²SCAN in our DFT code: both charges' relaxations, the points of both curves, and the searches for lower electronic states (168 atoms): 166 s on one H100.", "DD-r²SCAN relaxation of the perfect supercell, and band edges in the primitive cell, in our DFT code (168 atoms): 17 s on one H200.", "HISS in our DFT code: both charges' relaxations, the points of both curves, and the searches for lower electronic states (168 atoms): 178 s on one H100.", "HISS relaxation of the perfect supercell, and band edges in the primitive cell, in our DFT code (168 atoms): 37 s on one H200.", "r²SCAN in our DFT code: both charges' relaxations, the points of both curves, and the searches for lower electronic states (168 atoms): 526 s on 32 vCPUs (AMD EPYC 9755).", "r²SCAN relaxation of the perfect supercell, and band edges in the primitive cell, in our DFT code (168 atoms): 12 s on 32 vCPUs (AMD EPYC)."]}